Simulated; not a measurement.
{"material": "6 layers of WS₂, stacked as AbA BcB CaC AbA CaC AbA", "series": ["6 layers of WS₂: the stacking changes"], "method": "Plane-wave PAW DFT in VASP, with static nuclei and a dipole correction, for a free-standing stack. It's relaxed in r²SCAN+rVV10 at 380 eV and 12×12 k-points, and again in each of rev-vdW-DF2, optB86b-vdW and LDA, on that method's own lattice. The lattice is the lone layer's. HSE06-D3(BJ) gives single points on the r²SCAN+rVV10 structures, at 350 eV and 6×6 k-points. Levels are generalised Kohn–Sham ones, on the mesh and the lines of symmetry, or for HSE06 on its mesh and at the main method's edges and valleys. Spin–orbit coupling is left out unless it's named, and starts with spin were tried in r²SCAN+rVV10. Each layer's type of structure is assumed, and it may never have been made in that form. The stacking is chosen, and keeps its threefold symmetry. It needn't be the lowest. The FFT grids are set by hand, so that compared runs share them, and VASP warns wherever one is under its accurate size.", "definitions": "A stacking's letters are its planes' sites from the bottom, with capitals for the anions and a space between layers. Two layers are parallel if the sites run the same way from the first plane of each to its second. The binding energy is against the layers alone on the same lattice, per area of one interface, and a spacing is between the facing planes of atoms. The potential's step is the electrostatic potential in the vacuum above less that below, and so is positive where the dipole points up. An electron's vacuum level is that much higher below than above. The polarisation is the dipole per area, which is ε₀ times the step. The moved electrons are those that cross the middle of a gap as the layers are put together.", "known_errors": ["Against measurements, r²SCAN+rVV10's mean absolute error, as a share of their mean, is 16% for the steps of BN's and four dichalcogenides' parallel stacks of 2 to 6 layers (chiefly Wang et al., arXiv:2108.07659, and Cao et al., arXiv:2407.20303; 14 values, mostly too low; 18% in changes between like cases, with 13 of 16 the right way; mark met); 0.3% for hexagonal layers' lattice constants, against their bulk crystals' (11 values, mostly too high; 2.2% in changes between like cases, with 53 of 53 the right way; mark met); 1.6% for the distances between layers' middles, against their bulk crystals' (13 values, mostly too high; 3.4% in changes between like cases, with 67 of 67 the right way; mark met). The marks are our own, and were set beforehand.", "r²SCAN+rVV10's steps are 10% off measured ones in bilayers and 20% in thicker stacks, for BN and dichalcogenides. It puts MoS₂'s above those of WS₂, MoSe₂ and WSe₂, where the one study of all four puts it lowest.", "The LDA has no long-range dispersion. Its binding energies in an early sample of bilayers differ from r²SCAN+rVV10's by 34% (144 cases, mostly below, and 50% at worst).", "Band edges and gaps weren't checked against measurements. These methods' gaps, HSE06's included, are usually under a free layer's quasiparticle gap."], "layers": [{"layer": "WS₂", "structure": "trigonal prismatic (H)", "r²SCAN+rVV10": {"own_lattice_constant_A": 3.173, "strain_percent": 0.0, "size_of_its_own_step_V": 0.0}}], "each_layer_against_the_one_below": ["parallel", "parallel", "parallel", "parallel", "parallel"], "lattice_constant_A": {"r²SCAN+rVV10": 3.173, "rev-vdW-DF2": 3.17, "optB86b-vdW": 3.168, "LDA": 3.131}, "binding_energy_meV_per_A2": {"r²SCAN+rVV10": 22.39, "LDA": 12.09}, "spacings_from_the_bottom_A": {"r²SCAN+rVV10": [3.131, 3.119, 3.118, 3.12, 3.131], "rev-vdW-DF2": [3.051, 3.051, 3.05, 3.051, 3.052], "optB86b-vdW": [3.067, 3.066, 3.065, 3.066, 3.068], "LDA": [2.934, 2.94, 2.942, 2.943, 2.936]}, "potential's_step_mV": {"r²SCAN+rVV10": -162.9, "rev-vdW-DF2": -183.1, "optB86b-vdW": -172.6, "LDA": -238.8, "HSE06-D3(BJ)": -146.2}, "methods_agree_on_its_sign": "yes", "polarisation_pC_per_m": {"r²SCAN+rVV10": -1.442, "rev-vdW-DF2": -1.621, "optB86b-vdW": -1.528, "LDA": -2.114, "HSE06-D3(BJ)": -1.294}, "rise_of_the_mean_potential_at_the_atoms_from_each_layer_to_the_next_mV": {"r²SCAN+rVV10": [-46.4, -54.8, -54.8, 54.0, -60.4], "rev-vdW-DF2": [-52.2, -61.0, -60.2, 59.8, -68.4], "rev-vdW-DF2 with spin–orbit coupling": [-51.7, -60.6, -59.7, 59.1, -67.9], "optB86b-vdW": [-49.6, -57.5, -56.9, 56.3, -63.9], "LDA": [-67.1, -79.0, -77.5, 77.0, -90.7], "HSE06": [-41.7, -49.2, -49.2, 48.5, -54.1]}, "electrons_moved_up_across_each_gap_1e12_per_cm2": {"r²SCAN+rVV10": [1.64, 1.69, 1.72, -1.73, 1.73]}, "gap_eV": {"r²SCAN+rVV10": 1.192, "rev-vdW-DF2": 1.025, "rev-vdW-DF2 with spin–orbit coupling": 0.895, "optB86b-vdW": 1.058, "LDA": 0.886, "HSE06": 1.596}, "valence_and_conduction_edges_against_the_vacuum_above_eV": {"r²SCAN+rVV10": [-5.343, -4.151], "rev-vdW-DF2": [-5.387, -4.361], "rev-vdW-DF2 with spin–orbit coupling": [-5.381, -4.486], "optB86b-vdW": [-5.353, -4.295], "LDA": [-5.316, -4.43], "HSE06": [-5.541, -3.945]}, "their_places": {"r²SCAN+rVV10": ["Γ, with 1%, 7%, 25%, 39%, 23% and 5% on the layers from the bottom", "K, with 100%, 0%, 0%, 0%, 0% and 0% on the layers from the bottom"], "rev-vdW-DF2 with spin–orbit coupling": ["Γ, with 1%, 6%, 24%, 40%, 24% and 6% on the layers from the bottom", "0.53 of the way from Γ to K, with 30%, 36%, 21%, 8%, 4% and 1% on the layers from the bottom"], "HSE06": ["Γ, with 1%, 8%, 25%, 38%, 23% and 5% on the layers from the bottom", "K, with 100%, 0%, 0%, 0%, 0% and 0% on the layers from the bottom"]}, "r²SCAN+rVV10_structure": {"cell_A": [[2.7482, -1.5867, 0.0], [2.7482, 1.5867, 0.0], [0.0, 0.0, 49.0]], "fractional_positions": {"S": "0.0000 0.0000 0.1490; 0.0000 0.0000 0.2129; 0.3333 0.3333 0.2768; 0.3333 0.3333 0.3407; 0.6667 0.6667 0.4043; 0.6667 0.6667 0.4682; 0.0000 0.0000 0.5318; 0.0000 0.0000 0.5957; 0.6667 0.6667 0.6593; 0.6667 0.6667 0.7232; 0.0000 0.0000 0.7871; 0.0000 0.0000 0.8510", "W": "0.3333 0.3333 0.1810; 0.6667 0.6667 0.3087; 0.0000 0.0000 0.4362; 0.3333 0.3333 0.5637; 0.0000 0.0000 0.6913; 0.3333 0.3333 0.8190"}}, "run_times": ["r²SCAN+rVV10 relaxation in VASP, 3 runs (3 atoms): 62 to 104 s each on 8 vCPUs (AMD EPYC).", "r²SCAN+rVV10 relaxation in VASP (18 atoms): 1,666 s on 16 vCPUs (Intel Xeon).", "r²SCAN+rVV10 single point and bands in VASP (18 atoms): 508 s on 32 vCPUs (AMD EPYC).", "rev-vdW-DF2 relaxation in VASP, 2 runs (3 atoms): 58 to 80 s each on 8 vCPUs (AMD EPYC).", "rev-vdW-DF2 relaxation in VASP (18 atoms): 480 s on 16 vCPUs (AMD EPYC).", "rev-vdW-DF2 single point and bands in VASP (18 atoms): 264 s on 32 vCPUs (AMD EPYC).", "rev-vdW-DF2 single point and bands with spin–orbit coupling in VASP (18 atoms): 1,438 s on 32 vCPUs (Intel Xeon).", "optB86b-vdW relaxation in VASP, 2 runs (3 atoms): 81 to 82 s each on 8 vCPUs (AMD EPYC).", "optB86b-vdW relaxation in VASP (18 atoms): 425 s on 16 vCPUs (AMD EPYC).", "optB86b-vdW single point and bands in VASP (18 atoms): 175 s on 32 vCPUs (AMD EPYC).", "LDA relaxation in VASP, 2 runs (3 atoms): 35 to 49 s each on 8 vCPUs (AMD EPYC).", "LDA relaxation in VASP (18 atoms): 486 s on 16 vCPUs (AMD EPYC).", "LDA single point and bands in VASP (18 atoms): 197 s on 32 vCPUs (AMD EPYC).", "r²SCAN+rVV10 single points with spin in VASP (18 atoms): 1,770 s on 16 vCPUs (AMD EPYC).", "r²SCAN+rVV10 single points of the layers, together and alone, in VASP (18 atoms): 1,117 s on 16 vCPUs (AMD EPYC).", "HSE06-D3(BJ) single point in VASP (18 atoms): 1,824 s on 32 vCPUs (AMD EPYC)."]}